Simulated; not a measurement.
{"formula": "GdYCu2O2Se2", "space_group": "P4mm", "property": "relaxed structure and formation energy", "method": {"name": "r²SCAN", "program": "dft", "known_error": "On compounds other than oxides and halides in our tests, it missed measured formation enthalpies by 0.06 eV per atom and volumes by 1.6% on average. Its competing phases and elements may have used any of our builds. Put on one zero, their energies agreed within 0.13 meV per atom in nine of ten, but about one magnetic run in fifty ended in another state."}, "notes": ["A learned potential took the relaxation's first steps, and DFT finished it. No distortion of lower symmetry was looked for, except any that an order of spins or orbitals brings, so the crystal may be unstable against one.", "The hull is built from a list of measured and predicted phases of these elements, in the same method. Most of those were relaxed by a learned potential and then loosely by DFT, which in a few left the potential's cell as it was.", "In our tests the cohesive energies of 22 transition metals missed by 0.4 eV per atom on average, and a compound carries its elements' errors in proportion.", "A label such as Se1 counts that element's sites, in the structure's order.", "Our list of phases has no other structure of this formula, so none was compared.", "r²SCAN binds monovalent Cu in oxides too weakly against divalent Cu and the metal, by about 0.1 eV for each Cu atom in our test against measurement. So it makes Cu₂O unstable against CuO and Cu, though the real one is stable.", "Its gap is called direct or indirect in the zone of the magnetic cell, which is twice as large as the crystal's primitive cell and folds its bands.", "The gap in r²SCAN is typically 20 to 30% too narrow, by our tests.", "r²SCAN can choose the wrong magnetic order, or give one to a crystal that really has none."], "values": {"formation_energy_eV_per_atom": -2.165, "energy_above_hull_meV_per_atom": 7, "cohesive_energy_eV_per_atom": 5.5, "band_gap_eV": 1.77, "gap_is_direct": true, "least_direct_gap_eV": 1.77, "density_g_per_cm3": 7.07, "volume_Å3_per_atom": 16.53, "magnetic_order": "antiferromagnetic", "kind_of_order_is_decided_in_this_method": true, "net_moment_μB_per_formula_unit": 0.0, "dimensions_of_bonding": 3, "is_polar": true, "nearest_neighbours_Å": {"Y–O": 2.24, "Gd–O": 2.27, "Cu–Se": 2.5}, "neighbours": {"Gd": "4 O at 2.27 Å and 4 Se at 3.21 Å [1 more Se at 3.95 Å]", "Y": "4 O at 2.24 Å and 4 Se at 3.22 Å [1 more Se at 3.92 Å]", "Cu": "4 Se at 2.50 Å and 4 Cu at 2.75 Å [CuSe₄ tetrahedron, angles 102 to 113°]", "O": "2 Y at 2.24 Å and 2 Gd at 2.27 Å", "Se1": "4 Cu at 2.50 Å and 4 Y at 3.22 Å", "Se2": "4 Cu at 2.50 Å and 4 Gd at 3.21 Å"}, "shortest_distances_of_other_pairs_Å": {"Gd–Y": 3.57, "Gd–Cu": 3.76, "Y–Cu": 3.78, "Gd–Gd": 3.89, "Y–Y": 3.89}, "lowest_mixture_of_other_formulas": [{"formula": "GdCuOSe", "space_group": "P4/nmm", "share_of_atoms": 0.5, "formation_energy_eV_per_atom": -2.147, "structure_is_from": "the Materials Project"}, {"formula": "Y2O2Se", "space_group": "P-3m1", "share_of_atoms": 0.312, "formation_energy_eV_per_atom": -3.421, "structure_is_from": "the Materials Project"}, {"formula": "Cu3Se2", "space_group": "P-42_1m", "share_of_atoms": 0.156, "formation_energy_eV_per_atom": -0.191, "structure_is_from": "the Materials Project"}, {"formula": "Cu", "share_of_atoms": 0.031}], "energy_above_that_mixture_meV_per_atom": 7}, "structure": {"cell": {"a": 3.89, "c": 8.74}, "sites": [["Gd", "1a", 0, 0, 0], ["Y", "1b", 0.5, 0.5, 0.26], ["Cu", "2c", 0.5, 0, 0.6313], ["O", "2c", 0.5, 0, 0.1339], ["Se", "1a", 0, 0, 0.4515], ["Se", "1b", 0.5, 0.5, 0.8115]], "relaxed_in": "r²SCAN", "before_relaxation": {"source": "a calculated one from the Open Quantum Materials Database", "space_group": "P4mm", "cell": {"a": 3.893, "c": 8.738}, "sites": [["Gd", "1a", 0, 0, 0], ["Y", "1b", 0.5, 0.5, 0.2607], ["Cu", "2c", 0.5, 0, 0.6311], ["O", "2c", 0.5, 0, 0.1322], ["Se", "1a", 0, 0, 0.4495], ["Se", "1b", 0.5, 0.5, 0.8124]]}}, "notes_on_the_results": {"notes": ["Through its 4 O and 4 Se, Gd shares faces with 4 Gd, edges with 4 Y and 4 Cu, and corners with 4 Gd and 8 Cu. Through its 4 O and 4 Se, Y shares faces with 4 Y, edges with 4 Gd and 4 Cu, and corners with 4 Y and 8 Cu. Through its 4 Se, Cu shares edges with 2 Gd, 2 Y and 4 Cu, and corners with 4 Gd, 4 Y and 4 Cu (Cu–Se–Cu 102°).", "The formation energy is relative to ferromagnetic hcp Gd, hcp Y (ferromagnetic in r²SCAN, unlike the real metal; the moments lower that metal by about 40 meV per Y atom), fcc Cu, O₂ molecules and trigonal Se."]}, "run_times": {"relaxation_and_ground_state": ["The learned potential PET-OMat, first guess at the structure, which DFT may not use (8 atoms): 8 s on 4 vCPUs (Intel Xeon).", "r²SCAN single point, 11 runs (spin-polarised): from 13 s (8 atoms, 72 k-points) to 61 s (16 atoms, 150 k-points) on 4 vCPUs, summing to 4.8 min.", "r²SCAN relaxation (8 atoms, 72 k-points, spin-polarised, 6 steps): 18 s on 4 vCPUs (Intel Xeon).", "r²SCAN single point with band energies (16 atoms, 150 k-points, bands at 43 k-points, spin-polarised): 40 s on 16 vCPUs (Intel Xeon).", "r²SCAN single point with band energies (16 atoms, 150 k-points, bands at 3 k-points, spin-polarised): 82 s on 4 vCPUs (Intel Xeon).", "Together these used 37 vCPU-minutes."]}}